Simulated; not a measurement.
{"formula": "Fe5NiIr6", "space_group": "Cmmm", "property": "altermagnetism and spin splitting", "method": {"name": "r²SCAN", "program": "dft", "known_error": "Its classing of a given order agreed with a second analysis for all 137 antiferromagnets in our tests, so it is as sure as the calculated order and structure."}, "notes": ["These values belong to the calculated collinear order, which may well not be the real one, and another order would have others.", "The values leave out spin–orbit coupling.", "The remaining notes are on the crystal's structure and ground state.", "r²SCAN puts the magnetic metals Cr, Fe and Co too low in energy beside many of their compounds, so one that has been made can seem unstable, most of all where that element is among its competing phases.", "r²SCAN can give a metal moments that are too large, or that the real one lacks, and can choose the wrong order."], "caution": "The crystal's structure or ground state is in some doubt; see the notes after the results.", "structure": {"cell": {"a": 4.214, "b": 12.645, "c": 5.953}, "sites": [["Fe", "2a", 0, 0, 0], ["Fe", "4i", 0, 0.3333, 0], ["Fe", "4j", 0, 0.3339, 0.5], ["Ni", "2d", 0, 0, 0.5], ["Ir", "4l", 0, 0.5, 0.2518], ["Ir", "8n", 0, 0.1664, 0.2508]], "relaxed_in": "r²SCAN", "starting_structure": "a calculated one from the Alexandria database"}, "values": {"is_altermagnet": false, "largest_spin_moment_within_a_sphere_μB": 3.35}, "ground_state": {"method": "r²SCAN", "program": "dft", "energy_above_hull_meV_per_atom": 22, "magnetic_order": "antiferromagnetic"}, "notes_on_the_results": {"notes": ["In the calculated order, spins are opposed in all of the Fe3–Ni pairs at 2.97 Å and in all of the Fe1–Ni pairs at 2.98 Å. An element's sites are numbered as they come in the structure. The real crystal's pattern can be another.", "It isn't an altermagnet, since a translation takes one spin's atoms to the other's, which makes the two spins' bands the same at every k-point. None of the orders that were searched is one.", "The remaining notes are on the crystal's structure and ground state.", "The crystal's relaxation moved far from the starting structure."]}}